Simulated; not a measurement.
{"film": "amorphous InGaZnO₄ (cooled at 270 K/ps)", "atoms_in_a_cell": {"In": 24, "Ga": 24, "Zn": 24, "O": 96}, "method": "Plane-wave PAW calculations in our DFT code, on periodic amorphous cells of about 72 metal atoms, which a learned potential quenched and r²SCAN relaxed. The other methods are single points there, and the nuclei are at rest. DD-PBE0 has 1/ε∞ of exact exchange, and HISS is a double range-separated hybrid. DD-RSH-CAM has Thomas and Fermi's range here, counting the d shells, which isn't fitted to ε(q) as the published method's is. In the gaps that share is 0.279 and that range 1.28 Å⁻¹, while for ε∞ DD-PBE0's share is 1.11 over r²SCAN's ε∞ of the cell. The structures are from the one k-point (¼, ¼, ¼), and the levels and masses from a 2×2×2 mesh that includes Γ. Permittivities are by perturbation theory, with the field on a shifted 2×2×2 mesh. The middle of the smooth cutoff is at 540 eV, or 510 in the hybrids and 570 in TASK, and the ageing's trials were at 330.", "film's_making": "The film is modelled by 8 cubic, periodic and stoichiometric cells of 168 atoms, with no surface and no hydrogen of their own. A learned potential cooled each from a melt, at 270 K/ps from 1,900 to 700 K, at no pressure. r²SCAN relaxed the cells to zero pressure, though a cube keeps a shear stress of about 1 GPa, and aged them: it put a vacancy (neutral, and +2) or a proton at each O, or a hydride beside each metal atom, relaxed, undid that and relaxed again, and kept any form that was over 0.04 eV lower with no O–O or metal–metal bond. A wider search can still find lower ones. A sputtered or ALD film isn't made so, and its structure may differ.", "definitions": "The gap is from the highest filled level to the lowest empty one. The former is a localised tail state, so it isn't a Tauc gap. An edge's zero is the electrostatic potential within 0.5 Å of the O nuclei, less the free atom's, as a mean. It depends on the PAW datasets, so only changes between films in one method mean anything. Those aren't band offsets, since the zero moves with O's neighbours, as a core level does. The mass is the mean of three at the conduction band's minimum, with no carriers. The ions' part is harmonic and at fixed strain, and one soft mode can raise it greatly, so a film's is its cells' median. A metal atom is bonded to each O within 2.65 Å for In, 2.4 for Ga and 2.5 for Zn. The number of atoms that a state is spread over is the inverse of the sum of their shares' squares. Bragg strength is the mean of the three largest |⟨exp(ik·r)⟩|², and crystal-like atoms are counted by Steinhardt's q₆, each for the more ordered of the cations and the anions. A cell that passed 0.35 or 25% was dropped.", "known_errors": "In one cell of InGaZnO₄, Γ alone gave gaps within 0.05 eV (1.1%) of this mesh's in r²SCAN, TASK, HSE06, PBE0, DD-RSH-CAM and G₀W₀, and finer meshes raised r²SCAN's ε∞ by 0.4%. G₀W₀'s gap there, at Γ, was 21% wider from HSE06 than from r²SCAN. Before any ageing, eight cells of InGaZnO₄ that were three times as large had mean gaps at Γ 11 ± 4% narrower in r²SCAN and 7 ± 2% in HSE06 than eight of this size (with standard errors). So the gap isn't converged in size, probably since a larger cell holds a deeper tail state. In r²SCAN those cells were 1.3 ± 0.8% denser, and their mean bonds 0.1 to 0.2% longer. For ten cells drawn at random across the films, r²SCAN in VASP (at 600 eV, with its own PAW datasets) gave gaps at Γ 1.2 to 2.7% narrower than our DFT code's, and pressures of 0.8 to 1.1 GPa, which our DFT code's stiffnesses turn into 0.8 to 1.2% more volume. With harder datasets, at 750 eV and Γ alone, one of them had −0.6 GPa.", "lab_check": "Against measured films, r²SCAN's densities of InGaZnO₄, In₂O₃ and Ga₂O₃ were 2.3% off and the peaks of six bond lengths 0.9% (root mean squares), within our bars of 5 and 2%. Ten measured gaps, of eight compositions from In:Ga:Zn 1:0:1 to Ga₂O₃, were compared with the nearest of ours. On average HSE06's were 21% too narrow, which misses our bar of 15%, r²SCAN's 56%, TASK's 25% and those of G₀W₀ on r²SCAN 6%, while HISS's were 8% too wide, DD-PBE0's 9% and DD-RSH-CAM's 34%. A measured gap is an extrapolated onset, which leaves out the tail states that set these. HSE06's changes with composition were off by 18% of the measured changes (0.14 eV), within our bar of 50%. With no bar set, for InGaZnO₄ and Ga₂O₃ the root of DD-PBE0's ε∞ was 3 to 5% under the refractive index at 620 to 980 nm, and that ε∞ with the ions' part was 1 and 10% over the static permittivity. The masses and edges weren't checked.", "cell": 1, "structure_in_r²SCAN": {"cube's_side_Å": 13.0612, "positions_Å": ["In 5.692 0.039 1.945", "In 0.810 12.016 3.539", "In 7.572 7.035 0.531", "In 8.325 11.736 9.762", "In 9.801 1.500 4.738", "In 2.188 12.225 0.029", "In 3.362 10.493 2.715", "In 8.103 10.902 5.204", "In 5.184 11.886 11.304", "In 3.252 4.658 9.100", "In 4.606 5.278 5.410", "In 3.151 4.420 2.192", "In 10.966 1.207 8.306", "In 0.446 9.211 8.749", "In 6.907 10.213 1.606", "In 0.081 3.800 3.143", "In 11.459 6.122 1.087", "In 2.813 7.752 10.327", "In 2.287 7.051 3.905", "In 3.018 0.203 6.025", "In 2.451 11.634 9.159", "In 2.060 3.796 6.108", "In 10.034 9.131 2.272", "In 4.143 9.022 12.940", "Ga 11.742 11.584 0.638", "Ga 11.906 2.220 11.886", "Ga 2.577 1.240 2.808", "Ga 1.286 2.592 0.237", "Ga 11.968 7.084 11.020", "Ga 1.102 4.991 11.933", "Ga 3.031 10.238 6.084", "Ga 8.096 8.717 8.052", "Ga 9.117 4.333 8.566", "Ga 11.509 1.025 1.888", "Ga 6.404 1.317 11.729", "Ga 9.445 9.302 12.249", "Ga 5.124 7.595 2.760", "Ga 5.675 8.634 6.011", "Ga 6.521 3.956 0.536", "Ga 2.493 7.220 7.074", "Ga 13.040 1.488 5.237", "Ga 12.930 8.863 3.003", "Ga 0.763 9.881 11.635", "Ga 6.574 0.624 5.301", "Ga 10.431 8.658 5.175", "Ga 6.264 8.723 10.830", "Ga 1.256 2.133 8.565", "Ga 4.667 1.345 8.794", "Zn 6.663 4.798 10.843", "Zn 12.973 8.083 6.104", "Zn 9.398 1.756 10.780", "Zn 0.038 11.697 6.880", "Zn 7.685 8.005 3.892", "Zn 7.958 3.749 5.603", "Zn 8.612 0.017 2.612", "Zn 5.507 6.783 8.482", "Zn 12.694 12.687 10.044", "Zn 10.807 6.653 7.895", "Zn 7.964 1.359 7.899", "Zn 4.917 2.545 4.152", "Zn 12.516 4.464 8.755", "Zn 5.632 11.532 7.689", "Zn 9.626 3.626 2.525", "Zn 6.623 4.798 2.999", "Zn 2.855 1.152 10.859", "Zn 8.942 12.444 12.764", "Zn 8.960 7.038 10.340", "Zn 10.615 10.833 7.728", "Zn 11.072 11.558 4.488", "Zn 11.218 3.821 5.930", "Zn 9.448 4.678 12.082", "Zn 5.974 3.897 7.848", "O 0.075 3.563 5.275", "O 6.215 4.016 4.709", "O 2.163 4.286 0.193", "O 10.719 10.100 0.497", "O 5.727 8.423 1.141", "O 10.659 13.053 0.362", "O 7.740 4.473 7.367", "O 7.816 8.050 11.554", "O 5.879 10.114 12.036", "O 11.848 7.974 1.806", "O 3.121 12.001 11.114", "O 5.427 5.027 9.434", "O 9.318 2.516 8.950", "O 2.491 5.892 5.775", "O 9.421 12.517 4.350", "O 4.753 10.076 6.728", "O 1.127 10.135 2.732", "O 0.393 7.739 4.312", "O 9.524 6.032 0.315", "O 12.304 1.816 3.483", "O 6.718 3.052 11.993", "O 9.106 10.110 8.678", "O 5.583 0.196 12.941", "O 2.269 1.190 12.646", "O 9.037 7.202 8.432", "O 11.853 12.336 8.217", "O 10.712 4.651 7.591", "O 11.396 4.425 2.203", "O 6.918 6.664 2.588", "O 10.252 3.014 11.957", "O 6.221 2.027 8.250", "O 1.700 2.692 2.128", "O 4.033 12.843 8.004", "O 11.318 1.716 6.198", "O 11.376 0.872 10.694", "O 4.219 6.095 3.456", "O 1.522 1.652 6.745", "O 5.430 6.891 6.524", "O 4.695 7.818 11.249", "O 7.741 12.132 1.216", "O 12.667 6.035 12.399", "O 3.176 2.442 9.314", "O 6.272 11.496 9.502", "O 0.535 10.968 10.095", "O 12.090 12.285 2.364", "O 5.846 8.568 4.185", "O 3.492 6.783 8.544", "O 1.714 0.839 4.404", "O 1.403 5.424 2.809", "O 9.995 10.324 5.898", "O 2.537 9.462 9.019", "O 7.485 9.074 6.324", "O 3.542 10.821 0.648", "O 5.144 4.079 1.736", "O 1.395 4.111 8.150", "O 3.303 3.639 4.365", "O 2.234 8.869 12.050", "O 12.511 2.531 8.771", "O 2.144 5.730 10.635", "O 12.574 1.877 0.558", "O 0.784 7.424 7.691", "O 0.056 8.451 10.660", "O 2.911 11.384 4.623", "O 6.490 8.395 9.013", "O 6.820 12.117 6.227", "O 4.995 0.908 10.569", "O 1.385 0.496 9.530", "O 3.382 8.390 2.560", "O 10.403 7.965 11.365", "O 8.495 8.897 0.842", "O 12.430 9.857 7.132", "O 4.346 1.462 2.629", "O 11.173 7.426 6.226", "O 4.133 4.094 7.137", "O 9.819 1.581 2.552", "O 5.375 11.182 2.658", "O 9.677 3.645 4.641", "O 12.651 12.516 5.193", "O 8.222 10.024 3.303", "O 7.991 1.711 5.925", "O 0.399 3.252 11.595", "O 6.632 5.525 12.621", "O 2.167 12.666 2.071", "O 6.952 0.698 3.498", "O 8.629 5.043 10.281", "O 7.873 3.855 1.801", "O 9.172 13.000 8.351", "O 8.027 0.480 11.255", "O 2.733 8.493 5.740", "O 4.824 1.145 5.547", "O 1.974 11.492 7.055", "O 11.764 6.056 9.540", "O 11.455 9.740 3.832", "O 0.305 11.227 12.825", "O 9.541 7.739 3.863", "O 8.998 10.926 11.544"], "greatest_shear_stress_from_being_held_cubic_GPa": 1.6}, "network_in_r²SCAN": {"percent_of_atoms_by_their_number_of_bonds": {"In": {"4": 4, "5": 46, "6": 50}, "Ga": {"4": 75, "5": 21, "6": 4}, "Zn": {"3": 4, "4": 88, "5": 8}, "O": {"3": 55, "4": 45}}, "bonds'_quartiles_Å": {"In–O": [2.104, 2.153, 2.212], "Ga–O": [1.836, 1.868, 1.906], "Zn–O": [1.928, 1.973, 2.038]}, "percent_of_linked_polyhedra_that_share": {"a corner": 80, "an edge": 20, "a face": 1}, "radius_of_a_cell's_widest_void_to_the_nuclei_Å": 2.7, "Bragg_strength": 0.17, "percent_of_crystal-like_atoms": 8, "mean_Bader_charges_e": {"In": 1.94, "Ga": 1.94, "Zn": 1.31, "O": -1.3}}, "edge_states_in_HSE06": {"highest_filled": {"atoms_that_it_is_spread_over": 6, "percent_on": {"In": 2, "Ga": 2, "Zn": 7, "O": 90}}, "lowest_empty": {"atoms_that_it_is_spread_over": 153, "percent_on": {"In": 22, "Ga": 13, "Zn": 14, "O": 51}}}, "warnings_on_these_values": ["permittivities: soft_polar_mode"], "values": {"gap, in eV": {"r²SCAN": 1.52, "TASK": 2.54, "HSE06": 2.63, "HISS": 3.57, "DD-PBE0": 3.61, "DD-RSH-CAM": 4.39, "G₀W₀ on r²SCAN": 3.06}, "valence edge against a reference at the O atoms, in eV": {"r²SCAN": -10.25, "TASK": -10.77, "HSE06": -11.07, "HISS": -12.11, "DD-PBE0": -11.69, "DD-RSH-CAM": -12.5}, "conduction edge against a reference at the O atoms, in eV": {"r²SCAN": -8.73, "TASK": -8.23, "HSE06": -8.44, "HISS": -8.54, "DD-PBE0": -8.08, "DD-RSH-CAM": -8.11}, "electron's effective mass, in m₀": {"r²SCAN": 0.246, "TASK": 0.304, "HSE06": 0.271}, "optical permittivity ε∞": {"r²SCAN": 3.89, "DD-PBE0": 3.48}, "ions' part of the static permittivity": {"r²SCAN": 7.1}, "density, in g/cm³": {"r²SCAN": 5.61}, "mean In–O bond, in Å": {"r²SCAN": 2.172}, "mean Ga–O bond, in Å": {"r²SCAN": 1.887}, "mean Zn–O bond, in Å": {"r²SCAN": 1.994}, "mean number of bonds of In": {"r²SCAN": 5.46}, "mean number of bonds of Ga": {"r²SCAN": 4.29}, "mean number of bonds of Zn": {"r²SCAN": 4.04}, "mean number of bonds of O": {"r²SCAN": 3.45}}, "ageing_in_r²SCAN": {"trials": 466, "of_which_lowered_the_cell": 11, "lower_forms_taken": 7, "each_cell's_fall_in_energy_eV": [2.6], "like_trials_afterwards_at_random_sites": 24, "falls_of_over_0.04_eV_in_those": []}, "note_on_the_runs": "A run of the ageing, or of its test, holds dozens to hundreds of relaxations, of which only the longest gives the steps and atoms below. A figure in a warning there is one run's.", "run_times": ["anneals by molecular dynamics, and relaxations with a learned potential, and not DFT, 2 runs (168 atoms): 137 to 301 s each on one shared H100.", "r²SCAN relaxation of the atoms and the volume, in our DFT code, 2 runs (168 atoms): 11 to 17 s each on one H200.", "r²SCAN relaxations that age the cell, in our DFT code, 2 runs (167 atoms): 493 to 1,216 s each on one H200.", "permittivities by perturbation theory, in r²SCAN and then DD-PBE0, in our DFT code (168 atoms): 188 s on one H200.", "single points in r²SCAN, TASK, HSE06, HISS, DD-PBE0, DD-RSH-CAM, with the search for lower states, in our DFT code (168 atoms): 187 s on one H200.", "G₀W₀ on r²SCAN, in our DFT code (168 atoms): 36 s on one H200.", "effective masses by perturbation theory, in r²SCAN, TASK and HSE06, in our DFT code (168 atoms): 25 s on one H200.", "r²SCAN relaxations that test the cell's ageing, in our DFT code (167 atoms): 111 s on one H200."]}